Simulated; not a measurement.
{"formula": "YOF", "space_group": "Fddd", "property": "dielectric response", "method": {"name": "r²SCAN perturbation theory, at 0 K", "program": "dft", "known_error": "In our tests against measurements, in r²SCAN, electronic permittivities of main-group and closed-shell compounds were typically 4% too high (65 crystals)."}, "notes": ["The indices and the reflectance, at normal incidence, hold well below the gap and above the vibrations, and the polarisability is by Clausius and Mossotti's relation. A single permittivity is a mean over directions, and the single index and the reflectance follow from the mean electronic permittivity. The principal indices are listed lowest first, and the birefringence is their spread.", "Tensors have x along a and y in the plane of a and b, and a Born tensor is that of the atom at its site's listed position, with a row for each direction of the field.", "The listed frequencies are harmonic, at Γ and transverse, with each degenerate set given once, and a negative one is imaginary. Stability away from Γ wasn't calculated.", "The remaining notes are on the crystal's structure and ground state.", "The gap in r²SCAN is typically 20 to 30% too narrow, by our tests."], "values": {"static_permittivity": null, "electronic_permittivity": 3.06, "ionic_permittivity": null, "refractive_index": 1.75, "principal_refractive_indices": [1.724, 1.756, 1.77], "birefringence": 0.046, "reflectance_below_the_gap": 0.074, "electronic_polarisability_Å3_per_formula_unit": 4.2, "static_permittivity_tensor": null, "electronic_permittivity_tensor": [[2.97, 0, 0], [0, 3.08, 0], [0, 0, 3.13]], "born_charges_e": [{"site": "Y", "mean": 3.69, "tensor": [[3.47, 0, 0.51], [0, 3.75, 0], [0.51, 0, 3.85]]}, {"site": "O", "mean": -2.32, "tensor": [[-2.25, -0.38, 0], [-0.37, -2.22, 0], [0, 0, -2.49]]}, {"site": "F", "mean": -1.37, "tensor": [[-1.22, 0.34, -0.14], [0.44, -1.52, 0.7], [-0.23, 0.66, -1.36]]}], "infrared_active_frequencies_cm-1": [-104, -30, 80, 80, 120, 170, 176, 255, 343, 347, 358, 391, 412, 413, 434, 516], "permittivity_that_each_adds": null, "other_optical_frequencies_cm-1": [142, 144, 214, 214, 215, 221, 243, 251, 313, 349, 354, 358, 402, 459, 499, 570, 592], "highest_polar_longitudinal_frequency_cm-1": 609}, "measured": ["Measured on YOF (orthorhombic): refractive index 1.76 (at 589 nm)."], "structure": {"origin_choice": 2, "cell": {"a": 7.367, "b": 8.742, "c": 10.716}, "sites": [["Y", "16f", 0.125, 0.4248, 0.125], ["O", "16g", 0.125, 0.125, 0.4919], ["F", "16c", 0, 0, 0]], "relaxed_in": "r²SCAN", "starting_structure": "a calculated one from the Open Quantum Materials Database"}, "ground_state": {"method": "r²SCAN", "program": "dft", "energy_above_hull_meV_per_atom": 64, "magnetic_order": "none"}, "notes_on_the_results": {"notes": ["The static permittivity is too unsure to count as a result. A vibration at Γ is imaginary, at 104i cm⁻¹, so in r²SCAN the crystal would distort, unless zero-point motion or heat holds it. The ions' response holds only at a minimum. Moving the atoms along the vibration at 104i cm⁻¹ would lower the space group to Fdd2. From the electrons and the real vibrations alone, the static permittivity would be 8.27 along a, 8.74 along b and 17.1 along c, with a mean of 11.4. That leaves out a polar vibration that came out imaginary or at zero, so a real crystal's value may be far higher for a field along that vibration's dipole.", "The lowest optical vibration's kinetic energy is 75% F and 22% Y, and the highest one's 100% O.", "The structure's symmetry forbids piezoelectricity.", "The remaining notes are on the crystal's structure and ground state.", "The crystal lies 64 meV per atom above another structure of this formula, a measured one (COD 2106385) in space group R-3m."]}, "run_times": {"this_property": ["r²SCAN DFPT Γ-point phonons, permittivity and Born charges with their ground state (12 atoms, 4×4×4 k-mesh, further k-points of its own for the field's response): 20 s on 16 vCPUs (AMD EPYC)."]}}